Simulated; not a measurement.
{"formula": "Y2O3", "space_group": "Ia-3", "property": "point defect", "of": {"defect": "Si on Y's site", "site": ["Y", "24d", 0.2826, 0, 0.25]}, "method": {"name": "DD-RSH-CAM supercell at one k-point, with the atoms relaxed from where r²SCAN left them after a search in PBEsol, and corrected for its size, with r²SCAN's changes of energy in a larger supercell of 160 atoms", "program": "VASP 6.6.1, with our DFT code for the band gap and the permittivities, and pydefect 0.10.1 for the correction", "known_error": "This sort of defect wasn't checked systematically, but donors' levels deeper than 0.1 eV were 0.4 eV from measured ones on average, and anion vacancies' 0.2 eV; those tests had no larger supercell and no relaxation in the hybrid. This method failed a later check on impurities of many sorts, though it would have passed without the cases in Ge. It missed 6 of 24 measured levels, and we allowed at most a fifth. With each missed one put at a band edge, it was off by 19% of the gap on average, and a guess of mid-gap by 28%. That leaves out 82 more, which it hadn't settled or hadn't been run for. Of the 17 in hosts other than Ge it missed 3, and was off by 14%, against that guess's 25%."}, "notes": ["Only the nearest neighbours are listed, so longer bonds may be left out. An element's sites are numbered in the order in which the structure lists them.", "In our tests on nine oxides of Zn, Cd or main-group metals, DD-RSH-CAM's gap was always wider than the measured one, by 0.7 eV on average. So this gap may be too wide, and levels may lie nearer one edge or both than is given.", "The remaining notes are on the crystal's structure and ground state.", "The gap in r²SCAN is typically 20 to 30% too narrow, by our tests."], "caution": "Some of these results are doubtful; see the notes after them.", "values": {"host_band_gap_eV": 7.06, "stable_charges": null, "transition_levels": [{"charges": "+1/-2", "above_valence_band_eV": null, "below_conduction_band_eV": null}, {"charges": "-2/-3", "above_valence_band_eV": null, "below_conduction_band_eV": null}]}, "structure": {"cell": {"a": 10.61}, "sites": [["Y", "8a", 0, 0, 0], ["Y", "24d", 0.2826, 0, 0.25], ["O", "48e", 0.0983, 0.1408, 0.6299]], "relaxed_in": "r²SCAN", "starting_structure": "a measured one from the Crystallography Open Database"}, "ground_state": {"method": "r²SCAN", "program": "our DFT code", "energy_above_hull_meV_per_atom": 0, "magnetic_order": "none"}, "notes_on_the_results": {"notes": ["Charges from +1 to −3 were calculated, in a supercell of 80 atoms whose images lie 10.6 Å apart. There, at one mean-value k-point, away from Γ, VASP relaxed 35 defect structures with PBEsol, and then, with r²SCAN, the best at each charge that the defect held. A relaxation stops, often at its first step in the second functional, once it is predicted to gain under 4 meV more in the first or 8 meV in the second, and that gain is counted. One that runs out of steps may have up to 50 meV left. The size correction (after Kumagai and Oba) uses a static permittivity of 12.8. Each of two sites of Y had its own search through the charges. The numbers here are for the site Y2, on which the defect costs least in r²SCAN, to within 0.05 eV, at a charge of 0.", "VASP then relaxed the perfect cell and six of the defect's structures in DD-RSH-CAM, on the same lattice. The perfect cell's atoms moved by up to 0.02 Å, which gained 0.07 eV, and the defect's structures were given the same moves beforehand. The valence-band top is the perfect cell's highest level, moved by r²SCAN's step from its k-point to the true top, and the gap of 7.1 eV is DD-RSH-CAM's by our DFT code. DD-RSH-CAM's share of exact exchange falls from 100% at short range to 27% at long range, which is the inverse of the crystal's electronic permittivity, and is half way between at 0.3 Å.", "The study in r²SCAN has these doubts. At a charge of 0 the electron is loosely trapped. In our tests such ones came out up to 1.1 eV deeper than in HSE06, so that charge's energy and levels aren't settled. At a charge of −2, but for the move of the conduction-band bottom to HSE06's, electrons are bound hardly more deeply than in the perfect crystal, if at all, and may lie on the host. So that charge isn't counted. The closed shell at a charge of −1 came out unstable beside a stable open one, from whose structure it wasn't started. So a lower form or spin of it may have been missed, and its energy and levels aren't settled. Whether a charge more negative than 0 is stable isn't known, since that turns on an energy that this method can't give. The hybrid started only from its structures, so a level beside a charge of −1 and −2 isn't settled here either.", "With r²SCAN, VASP also relaxed the states that are stable or nearly so in a larger supercell, of 160 atoms whose images lie 15.0 Å apart, and corrected them likewise. That changed their energies by −0.03 eV at +1, −0.05 eV at 0, +0.02 eV at −1, +0.03 eV at −2 and +0.04 eV at −3. DD-RSH-CAM wasn't run in that cell, and its energies at those charges are given the same changes.", "As the Fermi level rises through the gap, the defect's charge seems to go from +1 to −2, then −3. (+1/−2) isn't settled, and came out 5.93 eV above the valence-band top and 1.12 eV below the conduction-band bottom. It takes more than one electron at once (negative U), and there the charge 0 lies 0.04 eV higher and −1 lies 0.16 eV higher. (−2/−3) isn't settled, and came out 6.85 eV above the valence-band top and 0.21 eV below the conduction-band bottom.", "Counting from the valence-band top, the study from r²SCAN's energies, in HSE06's gap of 5.7 eV, has (+1/0) at 4.65 eV; (0/−2) unsettled at 5.02 eV. That puts (+1/0) 1.00 eV below HSE06's conduction-band bottom. That study's energy at a charge of 0 isn't plain r²SCAN's, whose self-interaction tends to spread a carrier. The trapped electron's energy is taken from its orbital, as calculated in the same structure without that carrier. Not all of that study's levels are settled.", "At a charge of +1, it has 4 O at 1.68 Å, where Y had 6 O at 2.26 to 2.31 Å (of which 2 O are now 2.98 Å away), and lies 0.4 Å off the site, and 2 O atoms have moved 0.8 Å towards the defect's site. At a charge of −2, with one unpaired electron and 44% of the atoms' spin on one Si, it has 2 O at 1.70 Å, where Y had 6 O at 2.26 to 2.31 Å (of which 4 O are now 3.02 to 3.64 Å away), and lies 1.1 Å off the site. At a charge of −3, it has 2 O at 1.79 Å, where Y had 6 O at 2.26 to 2.31 Å (of which 4 O are now 3.02 to 3.64 Å away), and lies 1.0 Å off the site, and one O atom has moved 0.8 Å away from the defect's site.", "At a charge of −1 it can rearrange, but the best such structure that was found misses being stable by 0.16 eV where it comes nearest: it has 2 O at 1.66 Å, where Y had 6 O at 2.26 to 2.31 Å (of which 4 O are now 2.96 to 3.11 Å away), and lies 0.7 Å off the site.", "The defect's own relaxation in DD-RSH-CAM gained 0.12 eV at +1, 0.09 eV at 0, 0.11 eV at −1, 0.09 eV at −2 and 0.07 eV at −3. With self-interaction taken out, the study in r²SCAN traps an electron 1.00 eV from the conduction-band bottom, at a charge of 0. Methods can differ by half an eV or more on such a carrier, even on one structure.", "The following capture's numbers are only for information, and aren't settled, since one of its two states isn't counted as stable. At a charge of −2 the defect can capture a hole from the valence-band top, which frees 5.77 eV. The atoms then move, by 3.9 amu^½ Å in mass-weighted distance, and give 1.02 eV to phonons, so the emission peaks at 4.75 eV. Of that relaxation, 0.34 eV is the correction for the cell's size, mostly for the ions' polarisation beyond it. The motion and its forces are only those within the cell. By the forces that set off that motion, the phonons' mean energy is 72 meV, and so the Huang–Rhys factor is 14. That makes the band 0.64 eV wide at half its height in the cold, and 0.68 eV at 300 K. The two states' parabolas cross 5.5 eV up, which is the classical barrier to capture without light. Any error in DD-RSH-CAM's gap passes into these energies. This capture is at the level (−1/−2), 5.77 eV above the valence-band top and 1.29 eV below the conduction-band bottom. That isn't among the levels above, since the state at a charge of −1 misses being stable by 0.16 eV where it comes nearest. In that state, it has 2 O at 1.66 Å, where Y had 6 O at 2.26 to 2.31 Å (of which 4 O are now 2.96 to 3.11 Å away), and lies 0.7 Å off the site.", "That near the conduction-band bottom, and at so high a charge, (−2/−3) may not lie in the gap at all, given the error of the correction for the cell's size.", "The levels on the other site are only for information, and are from r²SCAN's energies in the first supercell, counted from HSE06's valence-band top. On Y1 it costs 0.89 eV more in mid-gap, and has (+1/−1) at 4.45 eV.", "No functional gave this defect settled charges or levels, so there are none to compare.", "Across a series of dopants on Y's site in this crystal, r²SCAN, HSE06 and DD-RSH-CAM mostly agree on the trend of the levels that all three give as values. Among 10 dopants, 11 pairs of those levels have the same charges and lie at least 5% of the gap apart in some functional, and all three put 9 of these pairs in the same order. That leaves out any level that one of them doesn't settle, on which they may agree less. On whether a dopant can turn positive, negative, both or neither anywhere in the gap, they agree for 6 of the 8 whose stable charges all three give.", "The remaining notes are on the crystal's structure and ground state.", "Only estimates put some other structures of this formula higher, so one may still be lower. They rest partly on a stored DFT result in ABINIT's r²SCAN, shifted by a fit to the scale of our DFT code's r²SCAN, and partly on structures that a learned potential relaxed, and DFT didn't."]}, "run_times": {"this_property": ["Our DFT code, r²SCAN DFPT permittivity and Born charges with their ground state (40 atoms, 3×3×3 k-mesh, further k-points of its own for the field's response): 73 s on 4 vCPUs (AMD EPYC 9R45).", "Our DFT code, RPA@r²SCAN dielectric matrix at one q-point with its ground state (40 atoms, 1 k-point, 2,492 empty bands, 100 eV screening cutoff): 53 s on 16 vCPUs (AMD EPYC).", "Our DFT code, DD-RSH-CAM single point (40 atoms, 2×2×2 k-mesh): 71 s on 16 vCPUs (AMD EPYC).", "Our DFT code, DD-RSH-CAM's screened stand-in single point with band energies (40 atoms, 2×2×2 k-mesh, bands at 2 k-points): 2.0 min on 16 vCPUs (AMD EPYC).", "Our DFT code, r²SCAN single point (40 atoms, 3×3×3 k-mesh): 11 s on 4 vCPUs (Intel Xeon 6975P-C).", "Our DFT code, HSE06 single point with band energies (40 atoms, 2×2×2 k-mesh, bands at 2 k-points): 1.7 min on 16 vCPUs (AMD EPYC).", "Our DFT code, r²SCAN single point with band energies (40 atoms, 32 k-points, bands at 4 k-points): 79 s on 4 vCPUs (AMD EPYC 7R43).", "Our DFT code, r²SCAN DFPT Γ-point phonons, permittivity and Born charges with their ground state (40 atoms, 3×3×3 k-mesh, further k-points of its own for the field's response): 6 s on one H100 GPU.", "pydefect, finite-size charge corrections, 54 runs: 2 to 4 s each on 4 vCPUs, summing to 2.2 min.", "Its runs, timed or not, include those on the perfect crystal, and the semilocal search for the defect's structures."]}}